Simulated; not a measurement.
{"formula": "CaGa4O7", "space_group": "C2/c", "property": "self-trapping of a carrier as a small polaron", "of": {"carrier": "electron"}, "method": {"name": "r²SCAN supercell at one k-point, searched from several distortions in PBEsol, with the carrier's self-interaction avoided by taking its energy from an orbital of the distorted, neutral cell and its forces from a run with a twentieth of it", "program": "VASP 6.6.1, with our DFT code for the permittivities", "known_error": "In 34 cases in oxides and halides, of which only three were free holes, it agreed with measurement on whether a carrier traps itself."}, "notes": ["A starting distortion around a single atom was calculated for Ga, and for no other element.", "Only a few of the crystal's bonds and sites were distorted, so a trap elsewhere isn't ruled out.", "The remaining notes are on the crystal's structure and ground state.", "The gap in r²SCAN is typically 20 to 30% too narrow, by our tests."], "values": {"trapping_energy_eV": 0.0}, "structure": {"cell": {"a": 13.113, "b": 9.119, "c": 5.617, "beta": 104.78}, "sites": [["Ca", "4e", 0, 0.2066, 0.25], ["Ga", "8f", 0.121, 0.4365, 0.7447], ["Ga", "8f", 0.16, 0.0852, 0.8134], ["O", "4e", 0, 0.464, 0.25], ["O", "8f", 0.1136, 0.25, 0.6355], ["O", "8f", 0.1141, 0.0659, 0.0935], ["O", "8f", 0.1929, 0.4384, 0.0801]], "relaxed_in": "r²SCAN", "starting_structure": "a measured one from the Crystallography Open Database"}, "ground_state": {"method": "r²SCAN", "program": "our DFT code", "energy_above_hull_meV_per_atom": 0, "magnetic_order": "none"}, "notes_on_the_results": {"notes": ["The supercell has 96 atoms, and its images lie 10.7 Å apart. In that cell, at one mean-value k-point, away from Γ, VASP relaxed three starting distortions with PBEsol, in which none bound the electron, and then the likeliest of them with r²SCAN. In r²SCAN, at that k-point, the undistorted cell's lowest empty orbital is 55% on O and 42% on Ga, counting only what lies within spheres about the atoms, which would miss much of it if it is s-like.", "No self-trapped electron was found. From the likeliest starting structure it spread too far to count as localised in both functionals, even when the forces that it exerts on the atoms were artificially increased. So the trapping energy is given as 0. A large polaron, wider than the cell, isn't ruled out."]}, "run_times": {"this_property": ["Our DFT code, r²SCAN single point (24 atoms, 32 k-points): 11 s on 4 vCPUs (Intel Xeon 6975P-C).", "Our DFT code, r²SCAN DFPT Γ-point phonons, permittivity and Born charges with their ground state (24 atoms, 32 k-points, further k-points of its own for the field's response): 77 s on 16 vCPUs (AMD EPYC).", "pydefect, finite-size charge corrections: 3 s on 4 vCPUs (AMD EPYC)."]}}